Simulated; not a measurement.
{"formula": "SrPt2Al3", "space_group": "C2/m", "property": "optical response and colour of a metal", "method": {"name": "r²SCAN", "program": "dft", "known_error": "In our tests on 21 metals, its reflectance near 633 nm missed the measured one by 4 percentage points in the median, but by 19 to 28 in copper, TiN and AuAl₂, and in an earlier test by 38 in VN."}, "notes": ["The spectrum is that of independent particles, without local fields or spin–orbit coupling. The free electrons' damping isn't calculated, but taken as 0.1 eV. The transitions between bands are smeared by 0.1 eV, and their lifetimes, which would smooth peaks and dips, are left out.", "A reflectance is a flat surface's at normal incidence, and the colour is that of its mirror reflection in daylight. They and ε are means over polarisations. The film is free-standing and has that mean ε, and the sunlight is AM1.5G. The sphere is far smaller than the wavelength, and a value for a range is a mean over photon energy.", "The lowest plasmon is taken as the first energy at which ε₁ rises through zero with an ε₂ under 2, or under 5 if that zero is sharp. The strongest peak of energy loss can lie far higher. Over 8 eV ε₁ often grazes zero, so the plasmon can be many eV wide, and another zero could have counted. Its energy hasn't been tested against measurement."], "structure": {"cell": {"a": 14.794, "b": 4.249, "c": 8.272, "beta": 112.18}, "sites": [["Sr", "4i", 0.1501, 0, 0.0793], ["Pt", "4i", 0.166, 0, 0.6244], ["Pt", "4i", 0.4844, 0, 0.8245], ["Al", "4i", 0.0192, 0, 0.3451], ["Al", "4i", 0.3225, 0, 0.5617], ["Al", "4i", 0.3871, 0, 0.288]], "relaxed_in": "r²SCAN", "starting_structure": "a calculated one from the Alexandria database"}, "values": {"unscreened_plasma_energy_of_free_electrons_eV": 3.87, "least_unscreened_plasma_energy_over_polarisations_eV": 2.86, "polarisation_of_plasmon_and_onset": "in the direction in which the crystal conducts best", "lowest_plasmon_eV": 14.24, "interband_onset_eV": null, "reflectance_percent": {"450 nm": 45, "550 nm": 65, "633 nm": 70, "650 nm": 70}, "permittivity_at_633_nm": {"ε1": -12, "ε2": 13}, "interband_ε2": {"0.5 eV": 83, "0.75 eV": 64, "1 eV": 42, "1.25 eV": 34, "1.5 eV": 25, "2 eV": 12, "3 eV": 6.1, "5 eV": 6.2}, "plasmonic_quality_−ε1/ε2_at_633_nm": 0.93, "colour_CIELAB": {"L*": 84, "a*": -2, "b*": 17, "C*": 17}, "sunlight_absorbed_by_an_opaque_piece_percent": 34, "daylight_through_a_10_nm_film_percent": 38, "width_of_hyperbolic_range_eV": 0.0, "absorption_of_a_small_sphere_in_water_um2_per_um3": {"400 to 700 nm": 30, "700 to 1350 nm": 4.2}, "mean_interband_ε2_from_800_to_2500_nm": 47}, "ground_state": {"method": "r²SCAN", "program": "dft", "energy_above_hull_meV_per_atom": 51, "magnetic_order": "none"}, "notes_on_the_results": {"notes": ["The free electrons' plasma energy is 3.87 eV (5.0 along b, 3.4 at 9° from a and 2.9 nearly perpendicular to the ab plane). The plasmon is given for light polarised in the direction in which the crystal conducts best. That polarisation's ε₁ first rises through zero at 2.88 eV, but with an ε₂ of 6.6 that is too damped to count as a plasmon. The lowest zero that is sharp, or has little loss, is the plasmon at 14.24 eV.", "Up to 8 eV, the mean ε₂ of the transitions between bands has a local peak of 7.5 at 4.0 eV. For light polarised in the direction in which the crystal conducts best, the ε₂ of the transitions between bands is already over 1 at 0.3 eV, the lowest energy that is looked at, so no onset is given. A clear window, in which it stays under 1 just above the plasmon, is looked for only where the plasmon lies under 5 eV.", "At 633 nm, by axis, ε is −17 + 18i at 16° from a, −12 + 8.6i along b and −8.1 + 13i at 38° from c. Depending on the polarisation, the reflectance runs from 62 to 74%, a contrast of 11 points by the unrounded values.", "The absorption of a small sphere of it in water has no strong, clear peak between 0.5 and 5 eV, but rises to 73 μm² per μm³ by 5 eV. The sphere's plasmon needs ε₁ near −3.5 and a small ε₂.", "From 2.80 eV to 5.07 eV, ε₁ is negative for one polarisation and positive for another, and that is the widest of several such stretches. But to count as hyperbolic it has to be larger in size than ε₂ in both, and no such range is 0.05 eV wide. Within that stretch it comes nearest at 3.04 eV, where ε is −3.3 + 4.5i at 16° from a and 1.7 + 6.8i at 38° from c.", "The remaining notes are on the crystal's structure and ground state.", "Another structure of this formula, one from Alexandria in space group C2/m too but with its atoms arranged differently, lies 8 meV per atom below the crystal."]}, "run_times": {"this_property": ["r²SCAN single point with independent-particle optics (12 atoms, 288 k-points, 158 bands, k·p interpolation between the k-points): 61 s on 16 vCPUs (Intel Xeon)."]}}